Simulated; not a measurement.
{"formula": "CH3NH3AsO2·H2O", "space_group": "P2_1", "property": "point defect", "of": {"defect": "O vacancy", "site_is_one_of": [["O", "2a", 0.3004, 0.9944, 0.6877], ["O", "2a", 0.4349, 0.1094, 0.4431], ["O", "2a", 0.4859, 0.5156, 0.0635]]}, "method": {"name": "r²SCAN+rVV10 supercell at one k-point, searched from several starting structures in PBEsol, corrected for its size, and set against HSE06's band edges", "program": "VASP 6.6.1, with our DFT code for the band edges and the permittivity, and pydefect 0.10.1 for the correction", "known_error": "Seven anion vacancies' levels were 0.6 eV from measured ones on average; formation energies were 0.5 eV off for Schottky and Frenkel pairs, nearly all in halides, and a like calculation of neutral oxygen vacancies was 0.8 eV off."}, "notes": ["Charges from +4 to −2 were calculated, in a supercell of 112 atoms whose images lie 10.8 Å apart. There, at one mean-value k-point, away from Γ, VASP relaxed 23 defect structures with PBEsol, and then, with r²SCAN+rVV10, the best at each charge that the defect held. A relaxation stops, often at its first step in the second functional, once it is predicted to gain under 4 meV more in the first or 8 meV in the second, and that gain is counted. One that runs out of steps may have up to 50 meV left. The size correction (after Kumagai and Oba) uses a static permittivity of 4.1 to 6.1 by axis.", "Only the nearest neighbours are listed, so longer bonds may be left out.", "The remaining notes are on the crystal's structure and ground state.", "The gap in r²SCAN+rVV10 is typically 20 to 30% too narrow, by our tests."], "caution": "Some of these results are doubtful; see the notes after them.", "values": {"stable_charges": null, "transition_levels": null, "formation_energy_with_fermi_level_at_valence_band_top_eV": null, "formation_energy_with_fermi_level_in_mid_gap_eV": null}, "structure": {"cell": {"a": 5.411, "b": 4.652, "c": 10.226, "beta": 94.47}, "sites": [["C", "2a", 0.0411, 0, 0.1603], ["H", "2a", 0.1102, 1.0002, 0.3623], ["H", "2a", 0.1212, 0.4986, 0.9097], ["H", "2a", 0.149, 0.1939, 0.1462], ["H", "2a", 0.1491, 0.6806, 0.6899], ["H", "2a", 0.1453, 0.3096, 0.6904], ["H", "2a", 0.1549, 0.8116, 0.145], ["H", "2a", 0.4206, 0.0025, 0.85], ["H", "2a", 0.4989, 0.8283, 0.9804], ["As", "2a", 0.4371, 0.4883, 0.395], ["O", "2a", 0.3004, 0.9944, 0.6877], ["O", "2a", 0.4349, 0.1094, 0.4431], ["O", "2a", 0.4859, 0.5156, 0.0635], ["N", "2a", 0.0415, 0.4964, 0.7048]], "relaxed_in": "r²SCAN+rVV10", "starting_structure": "a measured one from the Crystallography Open Database"}, "ground_state": {"method": "r²SCAN+rVV10", "program": "our DFT code", "energy_above_hull_meV_per_atom": 66, "magnetic_order": "none"}, "notes_on_the_results": {"notes": ["The band edges are HSE06's, by our DFT code, 5.1 eV apart. Aligned by the mean electrostatic potential, HSE06's valence-band top lies 0.46 eV below r²SCAN+rVV10's, and its conduction-band bottom 0.46 eV above r²SCAN+rVV10's, whose gap is 4.22 eV with the supercell's settings. Unless it is said below, a deep level stays put while those edges move, so its depth changes by that edge's shift.", "The defect's levels aren't settled, since at a charge of +4, +3 and +2 a run didn't finish or didn't settle.", "The study goes on without counting those runs of the defect, so none of the numbers below is settled. That leaves no calculated state at a charge of +4 and +3, though one there may be stable. It may lie far lower, so any formation energy below may be far too high, and any charge beyond those that were calculated is a guess. As the Fermi level rises through the gap, the defect's charge goes from +2 to +1, then 0, then −1, then −2. (+2/+1) lies 0.37 eV above the valence-band top and 4.77 eV below the conduction-band bottom. (+1/0) lies 1.97 eV above the valence-band top and 3.18 eV below the conduction-band bottom. (0/−1) lies 3.89 eV above the valence-band top and 1.26 eV below the conduction-band bottom. (−1/−2) lies 4.15 eV above the valence-band top and 1.00 eV below the conduction-band bottom.", "At a charge of +2, one O atom nearby moves 1.2 Å, to lie between two empty sites, and then has 2 H at 0.97 to 1.02 Å. At a charge of +1, with one unpaired electron and 60% of the atoms' spin on one As, its 3 nearest H (at first 1.67 to 1.74 Å away) move about 0.2 Å outwards, and its nearest As (at first 1.71 Å away) moves about 0.1 Å inwards. At a charge of 0, its 3 nearest H (at first 1.67 to 1.74 Å away) move by under 0.05 Å on average, and its nearest As (at first 1.71 Å away) moves about 0.2 Å inwards. At a charge of −1, with one unpaired electron and 69% of the atoms' spin on one As, its 3 nearest H (at first 1.67 to 1.74 Å away) move by 0.1 to 0.5 Å outwards, and its nearest As (at first 1.71 Å away) moves about 0.7 Å inwards. At a charge of −2, one As atom nearby moves 1.2 Å towards the site, and then has 1 O at 1.98 Å and 3 H at 2.01 to 2.34 Å.", "Formation energy, not settled: 1.71 eV with the Fermi level in mid-gap (−0.63 eV at the valence-band top and −0.54 eV at the conduction-band bottom), with a chemical potential, counted from the element at 0 K, of −2.55 eV for O, in equilibrium with elemental C, solid H₂O from the Materials Project, solid NH₃·H₂O and solid (NH₄)₂CO₃·H₂O from OQMD. By these energies the crystal can't form from H₂, N₂ and O₂ at 1000 K and 1 bar (−0.71 eV for H, −1.03 eV for N and −1.10 eV for O), so, of the growths that its competing phases allow, the one that needs the least of those gases is taken, whether or not it is the best. Where the energy is below zero, the defect would form until it had moved the Fermi level. These energies put the crystal 66 meV per atom above its competing phases of other formulas, so it is taken as level with them, which narrows the chemical potentials' range or fixes them.", "At a charge of +1 the defect can capture an electron from the conduction-band bottom, which frees 3.18 eV. Its luminescence isn't settled, since its levels aren't, so these numbers are only for information. The atoms then move, by 2.6 amu^½ Å in mass-weighted distance, and give 0.96 eV to phonons, so the emission peaks at 2.21 eV. Of that relaxation, 0.37 eV is the correction for the cell's size, mostly for the ions' polarisation beyond it. The motion and its forces are only those within the cell. By the forces that set off that motion, the phonons' mean energy is 107 meV, and so the Huang–Rhys factor is 9.0. That makes the band 0.76 eV wide at half its height in the cold, and 0.77 eV at 300 K. The two states' parabolas cross 1.3 eV up, which is the classical barrier to capture without light. Any error in HSE06's gap passes into these energies.", "At a charge of +4, +3 and +2 at least one starting structure didn't settle, or rearranged the whole cell, and is left out. It didn't settle on every site, so a lower one may have been missed."]}, "run_times": {"this_property": ["Our DFT code, r²SCAN single point (28 atoms, 40 k-points): 12 s on 4 vCPUs (AMD EPYC).", "Our DFT code, r²SCAN single point (28 atoms, 168 k-points): 11 s on 16 vCPUs (AMD EPYC).", "Our DFT code, r²SCAN single point with band energies, 3 runs (28 atoms, 40 k-points): from 8 s (bands at 33 k-points) to 13 s (bands at 85 k-points) on 16 vCPUs (AMD EPYC), summing to 33 s.", "Our DFT code, HSE06 single point with band energies (28 atoms, 24 k-points, bands at 5 k-points): 88 s on 16 vCPUs (Intel Xeon).", "Our DFT code, r²SCAN single point with band energies (28 atoms, 105 k-points, bands at 4 k-points): 5 s on 16 vCPUs (AMD EPYC).", "Our DFT code, r²SCAN DFPT Γ-point phonons, permittivity and Born charges with their ground state (28 atoms, 40 k-points, further k-points of its own for the field's response): 57 s on 16 vCPUs (Intel Xeon).", "pydefect, finite-size charge corrections, 25 runs: 1 to 4 s each on 4 vCPUs, summing to 58 s.", "Its runs, timed or not, include those on the perfect crystal, and any on an element, but not those behind its hull of competing phases."]}}